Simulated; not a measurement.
{"formula": "FeSbTe", "space_group": "Pmn2_1", "property": "relaxed structure and formation energy", "method": {"name": "r²SCAN", "program": "dft", "known_error": "On magnetic metals in our tests, it missed measured formation enthalpies by 0.08 eV per atom and volumes by 2% on average. Its competing phases and elements may have used any of our builds. Put on one zero, their energies agreed within 0.13 meV per atom in nine of ten, but about one magnetic run in fifty ended in another state."}, "notes": ["A learned potential took the relaxation's first steps, and DFT finished it. No distortion of lower symmetry was looked for, except any that an order of spins or orbitals brings, so the crystal may be unstable against one.", "The values with spin–orbit coupling rest on a further run, with no atom moved and the spins started along c. All the others leave it out.", "The hull is built from a list of measured and predicted phases of these elements, in the same method. Most of those were relaxed by a learned potential and then loosely by DFT, which in a few left the potential's cell as it was.", "In our tests the cohesive energies of 22 transition metals missed by 0.4 eV per atom on average, and a compound carries its elements' errors in proportion.", "r²SCAN can give a metal moments that are too large, or that the real one lacks, and can choose the wrong order."], "caution": "Some of these results are doubtful; see the notes after them.", "structure": {"cell": {"a": 3.664, "b": 6.412, "c": 5.455}, "sites": [["Fe", "2a", 0, 0.2474, 0], ["Sb", "2a", 0, 0.603, 0.2119], ["Te", "2a", 0, 0.8868, 0.7979]], "relaxed_in": "r²SCAN", "before_relaxation": {"source": "a calculated one from the Open Quantum Materials Database", "space_group": "Pmn2_1", "cell": {"a": 3.554, "b": 6.382, "c": 5.521}, "sites": [["Fe", "2a", 0, 0.246, 0], ["Sb", "2a", 0, 0.6003, 0.2107], ["Te", "2a", 0, 0.8893, 0.798]]}}, "values": {"formation_energy_eV_per_atom": -0.011, "energy_above_hull_meV_per_atom": 78, "cohesive_energy_eV_per_atom": 3.17, "band_gap_eV": 0.0, "states_at_fermi_level_per_eV_per_atom": 0.13, "unenhanced_sommerfeld_coefficient_mJ_per_K2_per_mol_of_atoms": 0.3, "density_g_per_cm3": 7.91, "volume_Å3_per_atom": 21.36, "magnetic_order": "antiferromagnetic", "kind_of_order_is_decided_in_this_method": true, "net_moment_μB_per_formula_unit": 0.0, "formation_energy_with_spin_orbit_eV_per_atom": -0.006, "band_gap_with_spin_orbit_eV": 0.0, "states_at_fermi_level_with_spin_orbit_per_eV_per_atom": 0.14, "dimensions_of_bonding": 3, "is_polar": true, "nearest_neighbours_Å": {"Fe–Sb": 2.56, "Fe–Te": 2.56}, "neighbours": {"Fe": "3 Sb (1 at 2.56 and 2 at 2.60 Å) and 3 Te (1 at 2.56 and 2 at 2.60 Å)", "Sb": "3 Fe (1 at 2.56 and 2 at 2.60 Å) and 1 Te at 2.90 Å [3 more Te at 3.67 to 3.68 Å]", "Te": "3 Fe (1 at 2.56 and 2 at 2.60 Å) and 1 Sb at 2.90 Å [TeFe₃Sb tetrahedron, angles 90 to 125°]"}, "shortest_distances_of_other_pairs_Å": {"Sb–Sb": 3.54, "Fe–Fe": 3.66}, "lowest_mixture_of_other_formulas": [{"formula": "FeTe", "space_group": "Cmme", "share_of_atoms": 0.667, "formation_energy_eV_per_atom": -0.134, "structure_is_from": "the Materials Project"}, {"formula": "Sb", "share_of_atoms": 0.333}], "energy_above_that_mixture_meV_per_atom": 78}, "measured": ["Measured on FeSbTe (arsenopyrite type, P21/c): density 7.97 g/cm³ (298 K, X-ray density)."], "notes_on_the_results": {"notes": ["The states at the Fermi level are averaged over about 0.1 eV. Its bands overlap so little that this average may be what gives it most of them, so they and the Sommerfeld coefficient are only rough.", "Through its 3 Te, Fe shares corners with 6 Fe (Fe–Te–Fe 90 to 125°). That count leaves out Sb.", "The formation energy is relative to ferromagnetic bcc Fe, rhombohedral Sb and trigonal Te.", "Another structure of this formula, one from the Materials Project in space group P2_1/c, lies 5 meV per atom above the crystal, which counts as a tie, and has nearly the same volume.", "It has no gap, as the valence and conduction bands overlap, by at least 0.14 eV.", "With spin–orbit coupling it has no gap, as the valence and conduction bands overlap by at least 0.22 eV. Without it there is none, as they overlap by at least 0.14 eV. The two overlaps come from different k-points, so a change in them needn't all be the coupling's.", "Its bands, in r²SCAN, touch or overlap only slightly, and that functional can close a real gap."]}, "run_times": {"relaxation_and_ground_state": ["The learned potential PET-OMat, first guess at the structure, which DFT may not use (6 atoms): 8 s on 4 vCPUs (AMD EPYC).", "r²SCAN single point, 17 runs: from 10 s (6 atoms, 240 k-points, light settings) to 58 s (6 atoms, 672 k-points, spin-polarised) on 4 vCPUs (AMD EPYC), summing to 7.8 min.", "r²SCAN single point, 10 runs (spin-polarised): from 10 s (12 atoms, 144 k-points, light settings) to 33 s (24 atoms, 72 k-points, light settings) on 16 vCPUs (AMD EPYC), summing to 3.0 min.", "r²SCAN relaxation, 4 runs (6 atoms, spin-polarised): from 19 s (320 k-points, 7 steps) to 34 s (280 k-points, 9 steps) on 16 vCPUs (AMD EPYC), summing to 1.7 min.", "r²SCAN single point with band energies, 3 runs (6 atoms, 672 k-points, spin-polarised): from 27 s (bands at 37 k-points) to 43 s (bands at 454 k-points) on 16 vCPUs (AMD EPYC), summing to 1.7 min.", "r²SCAN single point with density of states (6 atoms, 192 k-points, 1,536-point k-mesh for the density of states, spin-polarised): 31 s on 16 vCPUs (AMD EPYC).", "r²SCAN+SOC single point with density of states (6 atoms, 192 k-points, 1,536-point k-mesh for the density of states): 62 s on 16 vCPUs (AMD EPYC).", "r²SCAN+SOC single point with band energies (6 atoms, 192 k-points, bands at 16 k-points): 22 s on 16 vCPUs (AMD EPYC).", "Together these used 2.7 vCPU-hours."]}}